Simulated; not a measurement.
{"formula": "Hf3Ti3NiSb2", "space_group": "P-62m", "property": "magnetic ground state among collinear orders", "method": {"name": "r²SCAN", "program": "dft", "known_error": "On metals with no moment on V to Ni or in an f shell in our tests, it told rightly whether a magnet has a net moment or is an antiferromagnet in 4 of 7, gave moments to 7 of 18 that have no magnetic order, and made weak magnets' moments several times too large. Its competing phases and elements may have used any of our builds. Put on one zero, their energies agreed within 0.13 meV per atom in nine of ten, but about one magnetic run in fifty ended in another state."}, "notes": ["The moments are spins alone, and a site's is that within a sphere whose radius is about 0.4 of its atom's shortest bond.", "The values with spin–orbit coupling rest on a further run, with no atom moved and the spins started along c. All the others leave it out.", "Plain r²SCAN's moments in the antiferromagnetic metals that we tested were about right where the measured ones are large, but 1 to 2 μB too high where those are about 2 μB or less. Plain r²SCAN also gives moments, small or large, to many metals that have no magnetic order."], "caution": "Some of these results are doubtful; see the notes after them.", "values": {"magnetic_order": "antiferromagnetic", "kind_of_order_is_decided_in_this_method": true, "net_moment_μB_per_formula_unit": 0.0, "site_moments_μB": {"Ti": [0.75, -0.75, 0.37, -0.37], "Ni": [0.17, -0.17]}, "with_spin_orbit": {"sizes_of_spin_moments_μB": {"Ti": {"from": 0.34, "to": 0.74}, "Ni": 0.15}}, "without_it_on_the_same_k_points": {"sizes_of_spin_moments_μB": {"Ti": {"from": 0.34, "to": 0.74}, "Ni": 0.16}}, "list_of_orders": [{"order": "the ground state's order (spins opposed in all of the Ti–Ti pairs at 3.48 Å, 2/3 at 4.00 Å and none at 5.23 Å)", "energy_meV_per_magnetic_atom": -27}, {"order": "spins opposed in all of the Ti–Ti pairs at 3.48 Å, none at 4.00 Å and none at 5.23 Å (0.4 μB on Ti)", "energy_meV_per_magnetic_atom": -11.2}, {"order": "spins opposed in all of the Ti–Ti pairs at 3.48 Å, 2/3 at 4.00 Å and 2/3 at 5.23 Å", "energy_meV_per_magnetic_atom": -10.5}, {"order": "no moments", "energy_meV_per_magnetic_atom": 0}]}, "structure": {"cell": {"a": 7.549, "c": 3.504}, "sites": [["Hf", "3f", 0.2438, 0, 0], ["Ti", "3g", 0.6004, 0, 0.5], ["Ni", "1b", 0, 0, 0.5], ["Sb", "2c", "1/3", "2/3", 0]], "relaxed_in": "r²SCAN", "starting_structure": "a calculated one from the Open Quantum Materials Database"}, "ground_state": {"method": "r²SCAN", "program": "dft", "energy_above_hull_meV_per_atom": 35}, "notes_on_the_results": {"notes": ["By their coarse meshes of k-points, the list's energies can be several meV off.", "Spins are opposed in all of the Ti–Ti pairs at 3.50 Å and in all at 4.00 Å. Only some starts reach its moments, and DFT often gives such a metal moments that the real one lacks, so this one's may not be real.", "This is the lowest state found from nine collinear starts. The list's distances and energies, per magnetic atom, are from rougher runs with fewer k-points, on the structure relaxed from parallel spins. With the two compared states relaxed and with the full k-points, this state lies 29 meV per magnetic atom below the state without moments. The atoms that count as magnetic here are 2/3 of the Ti.", "By our own fit to the orders' energies, the couplings compete. So a non-collinear order, which this search leaves out, may be lower.", "In its magnetic order, a distortion strains the crystal by up to 0.4% and shifts atoms by up to 0.01 Å, which is averaged out in the structure that is given."]}}